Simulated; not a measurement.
{"material": "amorphous SiO₂/largely crystalline HfO₂ with an oxide layer of 50% Pr and 50% Zr", "family": "dipole layers between amorphous silica and largely crystalline hafnia", "design": {"dopant": "Zr", "codopant": "Pr", "share": 50}, "added_cations_1e14_per_cm2": {"Pr": 3.63, "Zr": 3.63}, "method": "Learned potentials made this structure. NEP89 quenched the two films, and PET-MAD relaxed them, and then, with every mass set to 25 u, melted the middle of the stack at 5000 K, held it at 3200 K for 4.5 ps, cooled it to 1400 K in 9 ps and then to 100 K, and relaxed it. r²SCAN in our DFT code at 500 eV (PAW, Γ point, dipole correction) then relaxed it for up to 12 steps, towards 0.12 eV/Å. Atoms tagged 0 stayed where the potentials put them, and those tagged 2 moved as one body. The undoped stacks' and crystalline oxides' values were calculated beforehand in our DFT code, with the same PAW files. A threshold shift is the vacuum step of a blank, which is the same stack with a layer of HfO₂, less this stack's. The learned potential is poor for open 4f shells, so it melted La in place of Pr, and only the DFT relaxation tells the two apart. There Pr is trivalent, with its 4f electrons held in the core, so their levels are left out of the gap.", "check_against_measurements": "This method missed its check: for six elements, differences between mean shifts were 0.32 V off, where 0.25 was allowed and predicting no change gives 0.44. That supports a large change's direction, and not its size. The other quantities are unchecked. No measured shift was compared for Pr. No measured shift was compared for Zr.", "limits": "There is no silicon channel, gate metal or fixed charge, and the layer was put at the interface by hand. The potentials have no explicit long-range electrostatics. PET-MAD's energies favour large dipoles more than r²SCAN's do, so it probably exaggerates differences between layers. The slab's free faces can set its gap. The melt's height is fixed by an assumed volume for each oxide, which the added thickness mostly repeats.", "note": "This is one small glass. Its step scatters from glass to glass by 0.6 to 1.2 V, depending on the layer, so only the mean of many is a prediction. A state's shares are as our DFT code divides it among the atoms, and another division would give other shares.", "caution": "Some of these results are doubtful; see the notes after them.", "zero_of_the_shifts": "The blank only adds HfO₂ to HfO₂, which should shift nothing, yet its vacuum step lies 0.26 ± 0.05 V from that of the stack with no layer, for an unknown cause. So the zero of these shifts is unsure by about that much, and those from the blank were mostly more negative than the measured ones.", "threshold_shift_of_all_cells_V": {"mean": -0.477, "standard_error": 0.066, "cells": 127, "mean_from_the_stack_with_no_layer": -0.214}, "r2SCAN": {"vacuum_step_hafnia_less_silica_eV": -0.054, "slab_gap_eV": 3.829, "highest_filled_state_shares": {"Si": 0.0, "O": 0.95, "Hf": 0.05, "Pr": 0.0, "Zr": 0.0}, "lowest_empty_state_shares": {"Si": 0.15, "O": 0.61, "Hf": 0.01, "Pr": 0.15, "Zr": 0.07}, "threshold_shift_V": -1.342, "largest_force_left_eV_per_angstrom": 0.943, "dopants": {"Pr": {"effective_coordination_number": 5.42, "oxygen_bond_angstrom": 2.442, "share_of_its_oxygens_on_Si": 0.62, "share_of_its_oxygens_on_Hf": 0.46}, "Zr": {"effective_coordination_number": 4.95, "oxygen_bond_angstrom": 2.067, "share_of_its_oxygens_on_Si": 0.38, "share_of_its_oxygens_on_Hf": 0.62}}, "Si_O_Si_bridges": 41, "oxygens_on_one_Si": 14, "O_O_bonds": 0}, "structure_from_the_learned_potentials": {"cell_angstrom": [10.5, 10.5, 29.0], "elements": "Si O O Si O O O O O O O O O O Si O O O O Si O Si O Si O O O Si O O Si O Si Si O O O O O Si O O Si Si Si Si Si O O O O O O Si Si O O O Si Si Si Si O O O O O O Si Si O O O O Hf O O Hf Hf O O Hf O O O O O Hf Hf O O Hf Hf O O Hf O O O O O Hf O O O Hf Hf Hf O O Hf O O O Hf O O O O O O O O Hf O Hf Hf Hf Hf O O O O O O O O Hf Hf Hf Hf O O O O O O O Pr O O Zr Zr O Zr O Zr Pr O O O Pr O O Pr O", "tags": "1001111100110100100000001010110110011001000101000001100100111100111110012212212222211111122211212111212122211212122211221122112121112212122211111111111111111111111111", "positions_angstrom": [[5.337, 4.864, 9.685], [6.033, 1.217, 6.155], [3.886, 8.082, 8.471], [9.962, 2.836, 12.341], [1.037, 0.112, 11.629], [0.015, 6.945, 11.616], [0.02, 0.652, 9.211], [4.389, 3.702, 10.268], [4.447, 2.524, 7.881], [1.002, 2.716, 5.118], [9.989, 0.093, 16.258], [6.955, 1.802, 10.37], [8.086, 0.843, 7.841], [1.54, 7.587, 9.617], [3.244, 1.565, 8.411], [6.092, 9.52, 7.687], [7.314, 3.212, 15.102], [9.304, 9.105, 7.89], [6.905, 5.936, 5.883], [1.547, 9.244, 5.722], [5.449, 5.414, 8.134], [9.769, 4.477, 8.351], [0.288, 3.91, 7.25], [2.596, 6.413, 5.845], [5.534, 10.002, 9.994], [10.462, 9.365, 5.443], [8.349, 10.154, 10.18], [6.982, 0.121, 6.857], [6.646, 6.636, 12.724], [1.932, 5.461, 11.45], [2.14, 1.703, 5.733], [8.525, 3.373, 11.767], [5.924, 7.217, 11.337], [4.805, 9.402, 8.658], [7.857, 9.764, 5.789], [8.949, 3.277, 9.122], [4.806, 8.306, 11.902], [8.753, 5.523, 7.66], [1.642, 5.239, 5.247], [0.99, 1.185, 10.407], [5.622, 3.816, 5.982], [9.032, 7.354, 5.826], [8.516, 5.862, 6.096], [6.858, 0.197, 10.626], [4.952, 2.414, 6.331], [0.466, 0.23, 13.206], [9.152, 8.893, 6.254], [4.192, 6.049, 5.825], [2.104, 0.169, 5.181], [2.278, 7.878, 5.14], [9.487, 4.816, 5.235], [2.487, 1.632, 9.874], [4.182, 0.606, 12.115], [5.515, 5.344, 6.498], [2.284, 7.912, 8.222], [7.148, 7.813, 10.539], [2.138, 6.531, 7.4], [2.01, 1.713, 7.369], [9.121, 10.46, 8.761], [5.051, 9.83, 12.515], [0.967, 6.281, 10.45], [7.819, 3.194, 10.293], [3.814, 0.082, 8.249], [1.738, 9.137, 7.325], [0.108, 5.313, 9.467], [6.678, 10.227, 12.182], [4.984, 6.163, 10.588], [4.944, 3.8, 16.251], [5.668, 3.326, 14.916], [0.465, 4.179, 5.66], [3.65, 2.209, 5.383], [1.569, 0.86, 14.196], [7.261, 10.194, 23.816], [2.013, 3.182, 23.833], [7.536, 8.465, 19.602], [2.014, 10.187, 23.821], [4.457, 6.679, 23.882], [1.829, 8.373, 19.674], [5.886, 3.183, 22.342], [9.701, 3.186, 23.879], [7.261, 3.19, 23.809], [0.641, 10.188, 22.349], [9.702, 6.69, 23.873], [1.208, 5.294, 17.867], [6.054, 6.594, 20.249], [8.687, 10.216, 20.023], [6.809, 6.255, 15.38], [2.28, 5.276, 16.225], [4.952, 6.511, 18.464], [2.013, 6.69, 23.832], [4.457, 3.177, 23.877], [0.643, 3.189, 22.358], [2.131, 1.352, 19.729], [3.245, 6.982, 19.386], [10.026, 4.937, 22.064], [4.841, 10.317, 18.569], [2.05, 8.435, 21.869], [0.796, 10.24, 20.199], [3.234, 9.9, 19.625], [0.042, 4.008, 13.263], [7.298, 8.437, 21.864], [7.656, 5.046, 19.826], [10.024, 8.439, 22.058], [0.853, 6.68, 20.292], [2.052, 4.94, 21.876], [8.556, 8.438, 23.446], [3.305, 1.43, 23.454], [7.725, 1.612, 19.862], [1.346, 3.194, 20.143], [7.299, 4.945, 21.86], [8.402, 1.498, 16.134], [4.456, 10.18, 23.88], [6.131, 2.996, 20.059], [9.702, 10.188, 23.872], [8.552, 1.438, 23.443], [7.296, 1.438, 21.858], [9.76, 1.386, 13.043], [0.775, 8.679, 17.993], [10.025, 1.441, 22.059], [4.77, 1.431, 22.058], [3.878, 1.736, 18.838], [5.807, 8.387, 18.37], [4.775, 4.934, 22.067], [3.305, 8.429, 23.455], [6.052, 1.37, 17.355], [1.98, 5.089, 19.64], [8.553, 4.937, 23.446], [9.999, 10.273, 18.442], [5.887, 10.183, 22.347], [1.119, 1.176, 18.016], [9.93, 2.686, 15.704], [9.219, 6.474, 13.855], [2.049, 1.442, 21.87], [4.773, 8.431, 22.064], [0.9, 6.495, 15.306], [7.263, 6.689, 23.825], [8.591, 8.849, 17.862], [0.644, 6.688, 22.355], [5.892, 6.684, 22.352], [3.308, 4.931, 23.46], [5.448, 0.293, 15.498], [8.571, 6.745, 19.618], [3.803, 4.592, 18.81], [4.213, 9.936, 16.716], [4.974, 9.403, 14.087], [0.491, 2.579, 11.091], [2.787, 5.469, 14.048], [10.303, 9.332, 13.642], [4.702, 6.847, 14.443], [6.404, 4.979, 18.225], [6.174, 10.371, 20.115], [1.076, 1.746, 16.017], [7.623, 5.254, 14.064], [3.934, 6.437, 16.595], [5.153, 3.235, 18.202], [5.539, 4.352, 13.641], [0.867, 5.82, 13.312], [3.73, 2.861, 12.216], [8.702, 3.339, 19.961], [4.974, 1.936, 14.416], [6.864, 4.446, 10.084], [9.851, 8.167, 15.994], [2.231, 3.318, 15.966], [8.679, 1.406, 18.074], [8.704, 8.223, 12.2], [7.371, 0.028, 15.267]]}, "structure_after_r2SCAN": {"cell_angstrom": [10.5, 10.5, 29.0], "elements": "Si O O Si O O O O O O O O O O Si O O O O Si O Si O Si O O O Si O O Si O Si Si O O O O O Si O O Si Si Si Si Si O O O O O O Si Si O O O Si Si Si Si O O O O O O Si Si O O O O Hf O O Hf Hf O O Hf O O O O O Hf Hf O O Hf Hf O O Hf O O O O O Hf O O O Hf Hf Hf O O Hf O O O Hf O O O O O O O O Hf O Hf Hf Hf Hf O O O O O O O O Hf Hf Hf Hf O O O O O O O Pr O O Zr Zr O Zr O Zr Pr O O O Pr O O Pr O", "tags": "1001111100110100100000001010110110011001000101000001100100111100111110012212212222211111122211212111212122211212122211221122112121112212122211111111111111111111111111", "positions_angstrom": [[5.218, 4.931, 9.687], [6.033, 1.217, 6.155], [3.886, 8.082, 8.471], [9.942, 2.931, 12.221], [0.904, 0.127, 11.735], [-0.012, 7.07, 11.531], [-0.007, 0.592, 9.242], [4.178, 3.802, 10.104], [4.447, 2.524, 7.881], [1.002, 2.716, 5.118], [9.005, 0.915, 15.927], [7.019, 1.854, 10.464], [8.086, 0.843, 7.841], [1.528, 7.621, 9.601], [3.244, 1.565, 8.411], [6.092, 9.52, 7.687], [6.21, 3.771, 15.115], [9.304, 9.105, 7.89], [6.905, 5.936, 5.883], [1.547, 9.244, 5.722], [5.449, 5.414, 8.134], [9.769, 4.477, 8.351], [0.288, 3.91, 7.25], [2.596, 6.413, 5.845], [5.449, 10.21, 9.964], [10.462, 9.365, 5.443], [8.272, 10.144, 10.184], [6.982, 0.121, 6.857], [6.392, 6.971, 12.658], [1.855, 5.431, 11.364], [2.14, 1.703, 5.733], [8.61, 3.643, 11.652], [5.659, 7.388, 11.254], [4.805, 9.402, 8.658], [7.857, 9.764, 5.789], [8.853, 3.32, 9.065], [4.534, 8.521, 11.733], [8.753, 5.523, 7.66], [1.642, 5.239, 5.247], [0.966, 1.109, 10.437], [5.622, 3.816, 5.982], [9.032, 7.354, 5.826], [8.516, 5.862, 6.096], [6.806, 0.25, 10.668], [4.952, 2.414, 6.331], [0.07, 0.33, 13.209], [9.152, 8.893, 6.254], [4.192, 6.049, 5.825], [2.104, 0.169, 5.181], [2.278, 7.878, 5.14], [9.487, 4.816, 5.235], [2.475, 1.533, 9.893], [4.12, 0.914, 12.52], [5.515, 5.344, 6.498], [2.284, 7.912, 8.222], [6.869, 7.91, 10.372], [2.138, 6.531, 7.4], [2.01, 1.713, 7.369], [9.078, 10.441, 8.784], [4.877, 9.962, 12.497], [0.923, 6.332, 10.418], [7.774, 3.293, 10.292], [3.814, 0.082, 8.249], [1.738, 9.137, 7.325], [0.077, 5.342, 9.448], [6.541, 10.218, 12.189], [4.796, 6.231, 10.559], [3.927, 4.957, 15.927], [4.649, 4.102, 14.755], [0.465, 4.179, 5.66], [3.65, 2.209, 5.383], [0.98, 1.105, 14.296], [6.285, 11.259, 23.501], [1.037, 4.248, 23.518], [6.587, 9.409, 19.314], [1.038, 11.252, 23.506], [3.481, 7.745, 23.567], [0.99, 9.441, 19.452], [4.91, 4.248, 22.027], [8.725, 4.252, 23.564], [6.285, 4.255, 23.494], [-0.335, 11.253, 22.034], [8.726, 7.755, 23.558], [0.256, 6.672, 17.516], [5.157, 7.712, 19.967], [7.7, 11.2, 19.703], [6.718, 6.72, 15.262], [1.672, 6.068, 16.171], [3.991, 7.601, 18.261], [1.037, 7.755, 23.517], [3.481, 4.243, 23.562], [-0.333, 4.254, 22.043], [1.069, 2.41, 19.363], [2.319, 7.931, 19.274], [9.05, 6.002, 21.749], [3.911, 11.418, 18.162], [1.073, 9.5, 21.554], [-0.186, 11.27, 19.878], [2.28, 10.979, 19.243], [0.341, 3.827, 13.201], [6.322, 9.502, 21.549], [6.652, 6.008, 19.521], [9.048, 9.504, 21.743], [-0.138, 7.774, 19.983], [1.076, 6.005, 21.561], [7.58, 9.503, 23.131], [2.329, 2.495, 23.14], [6.69, 2.549, 19.526], [0.325, 4.264, 19.79], [6.323, 6.01, 21.545], [7.388, 2.156, 15.821], [3.48, 11.245, 23.565], [5.112, 4.072, 19.774], [8.726, 11.253, 23.557], [7.576, 2.503, 23.128], [6.32, 2.503, 21.543], [9.453, 1.489, 12.761], [-0.003, 9.712, 17.722], [9.049, 2.506, 21.744], [3.794, 2.496, 21.743], [2.834, 2.821, 18.598], [4.872, 9.449, 18.075], [3.799, 5.999, 21.752], [2.329, 9.495, 23.14], [4.949, 2.435, 17.159], [0.931, 6.182, 19.313], [7.577, 6.002, 23.132], [9.03, 11.206, 18.111], [4.911, 11.249, 22.032], [0.075, 2.175, 17.614], [8.784, 3.425, 15.026], [8.868, 6.129, 13.306], [1.073, 2.508, 21.555], [3.797, 9.496, 21.749], [0.221, 7.002, 14.975], [6.287, 7.754, 23.511], [7.759, 9.68, 17.618], [-0.332, 7.753, 22.04], [4.916, 7.749, 22.037], [2.332, 5.996, 23.145], [4.178, 0.925, 14.81], [7.624, 7.672, 19.312], [2.635, 5.596, 18.254], [3.184, 10.899, 16.363], [4.568, 9.483, 14.032], [0.5, 2.583, 10.983], [2.329, 6.074, 14.052], [9.783, 9.489, 13.62], [4.392, 7.209, 14.441], [5.31, 6.022, 17.98], [5.176, 11.458, 19.788], [0.04, 2.567, 15.562], [7.167, 5.412, 14.025], [3.162, 7.559, 16.388], [4.158, 4.195, 17.922], [4.987, 5.026, 13.442], [0.484, 5.944, 13.274], [3.022, 3.391, 11.95], [7.672, 4.305, 19.56], [3.728, 2.881, 14.256], [6.716, 4.474, 10.167], [9.376, 8.573, 16.115], [1.114, 4.177, 15.898], [7.687, 2.302, 17.747], [8.476, 8.141, 12.048], [6.106, 0.941, 14.979]]}, "notes_on_the_results": {"known_limit": "Where our DFT code holds a lanthanide's 4f shell in the core, it uses pslibrary's PAW files with an added f projector. That projector was set by agreement with VASP, so a repeat in VASP isn't wholly independent. "}, "run_times": ["melt and quench of 2 cells with the learned potential PET-MAD, 64 runs (166 atoms): 2,256 to 5,454 s each on 4 vCPUs (AMD EPYC, Intel Xeon).", "r²SCAN relaxation in our DFT code, 128 runs (166 atoms): 138 to 1,035 s each on 16 vCPUs (AMD EPYC, Intel Xeon).", "HSE06 single point in our DFT code, 4 runs (166 atoms): 427 to 1,024 s each on 16 vCPUs (AMD EPYC, Intel Xeon)."]}